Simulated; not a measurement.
{"formula": "CaY2Ag2Al7", "space_group": "R-3m", "property": "electric field gradients and quadrupole couplings", "method": {"name": "r²SCAN", "program": "dft", "known_error": "In our tests on 74 crystals, 83 quadrupole couplings of various elements lay typically 10% from the measured ones, and within 25% four times in five, though small ones can be far off."}, "notes": ["The gradients are for atoms at rest. Vzz is the tensor's principal value of largest size. A coupling is the size of eQVzz/h, for the isotope's tabulated quadrupole moment Q (Stone, IAEA, INDC(NDS)-0833, 2021). A site's number counts its element's sites in the structure's order."], "caution": "Some of these results are doubtful; see the notes after them.", "structure": {"cell": {"a": 5.566, "c": 26.355}, "sites": [["Ca", "3a", 0, 0, 0], ["Y", "6c", 0, 0, 0.1429], ["Ag", "6c", 0, 0, 0.3356], ["Al", "3b", 0, 0, 0.5], ["Al", "18h", 0.1628, 0.8372, 0.2498]], "relaxed_in": "r²SCAN", "starting_structure": "a calculated one from the Open Quantum Materials Database"}, "values": {"sites": {"Ca": {"Vzz_1e21_V_per_m2": 1.19, "asymmetry": 0.0, "isotope": "43Ca", "quadrupole_coupling_size_MHz": 1.18, "highest_NQR_line_MHz": 0.252}, "Y": {"Vzz_1e21_V_per_m2": 2.48, "asymmetry": 0.0}, "Ag": {"Vzz_1e21_V_per_m2": -3.51, "asymmetry": 0.0}, "Al1": {"Vzz_1e21_V_per_m2": 0.88, "asymmetry": 0.0, "Vzz_axis": "along c", "isotope": "27Al", "quadrupole_coupling_size_MHz": 3.12, "highest_NQR_line_MHz": 0.935}, "Al2": {"Vzz_1e21_V_per_m2": 0.96, "asymmetry": 0.01, "Vzz_axis": "at 68° to its shortest bond (to Ag)", "isotope": "27Al", "quadrupole_coupling_size_MHz": 3.41, "highest_NQR_line_MHz": 1.02}}}, "ground_state": {"method": "r²SCAN", "program": "dft", "energy_above_hull_meV_per_atom": 0, "magnetic_order": "none"}, "notes_on_the_results": {"notes": ["By Löwdin's projections, Al1's p orbital along the axis of Vzz holds 0.66 electrons, and the two across it 0.80 each on average; Al2's p orbital along the axis of Vzz holds 0.71 electrons, and the two across it 0.88 each on average. These counts move charge from anions to cations, so they compare only between sites with like neighbours, and to about 0.03 electron. In our tests an imbalance of under 0.2 electron followed the gradient poorly.", "At Ca, Y and Ag, a coarser mesh of k-points may change the gradient by up to a quarter, or by 0.04 × 10²¹ V/m² where it is small."]}, "run_times": {"this_property": ["r²SCAN single point with electric field gradients (12 atoms, 864 k-points): 11 s on 16 vCPUs (AMD EPYC).", "r²SCAN single point with electric field gradients (12 atoms, 392 k-points): 16 s on 4 vCPUs (AMD EPYC).", "r²SCAN single point (12 atoms, 392 k-points): 24 s on 4 vCPUs (AMD EPYC).", "Together these used 5.6 vCPU-minutes."]}}